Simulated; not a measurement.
{"formula": "RuPt7", "space_group": "Fm-3m", "property": "magnetic ground state among collinear orders", "method": {"name": "r²SCAN", "program": "dft", "known_error": "On metals with no moment on V to Ni or in an f shell in our tests, it told rightly whether a magnet has a net moment or is an antiferromagnet in 4 of 7, gave moments to 7 of 18 that have no magnetic order, and made weak magnets' moments several times too large. Its competing phases and elements may have used any of our builds. Put on one zero, their energies agreed within 0.13 meV per atom in nine of ten, but about one magnetic run in fifty ended in another state."}, "notes": ["The moments are spins alone, and a site's is that within a sphere whose radius is about 0.4 of its atom's shortest bond.", "A label such as Pt2 counts that element's sites, in the structure's order.", "The values with spin–orbit coupling rest on a further run, with no atom moved and the spins started along c. All the others leave it out.", "The magnetic orders were compared without spin–orbit coupling, which is strong on Ru, and can change which is lowest.", "r²SCAN can give a metal moments that are too large, or that the real one lacks, and can choose the wrong order."], "caution": "Some of these results are doubtful; see the notes after them.", "values": {"magnetic_order": "antiferromagnetic", "kind_of_order_is_decided_in_this_method": true, "net_moment_μB_per_formula_unit": 0.0, "site_moments_μB": {"Ru": [1.81, -1.81], "Pt2": [0.04, -0.04, 0.0]}, "with_spin_orbit": {"sizes_of_spin_moments_μB": {"Ru": 1.68}}, "without_it_on_the_same_k_points": {"sizes_of_spin_moments_μB": {"Ru": 1.81}}, "list_of_orders": [{"order": "the ground state's order (spins opposed in 2/3 of the Ru–Ru pairs at 5.56 Å)", "energy_meV_per_magnetic_atom": -66}, {"order": "spins opposed in half of the Ru–Ru pairs at 5.56 Å", "energy_meV_per_magnetic_atom": -38}, {"order": "parallel spins", "energy_meV_per_magnetic_atom": 0}, {"order": "no moments", "energy_meV_per_magnetic_atom": 95}]}, "structure": {"cell": {"a": 7.86}, "sites": [["Ru", "4a", 0, 0, 0], ["Pt", "4b", 0.5, 0.5, 0.5], ["Pt", "24d", 0, 0.25, 0.25]], "relaxed_in": "r²SCAN", "starting_structure": "a calculated one from the Alexandria database"}, "ground_state": {"method": "r²SCAN", "program": "dft", "energy_above_hull_meV_per_atom": 35}, "notes_on_the_results": {"notes": ["By their coarse meshes of k-points, the list's energies can be several meV off.", "Spins are opposed in 2/3 of the Ru–Ru pairs at 5.56 Å and in none at 7.86 Å. The spins form alternating (100) layers, 3.9 Å apart.", "This is the lowest state found from six collinear starts. The list's distances and energies, per Ru, are from rougher runs with fewer k-points, on the structure relaxed from parallel spins. With the two compared states relaxed and with the full k-points, this state lies 110 meV per Ru below the state without moments.", "In its magnetic order, a distortion strains the crystal by up to 0.3%, which is averaged out in the structure that is given.", "The final run of parallel spins lost their moments, which were too firm in the other runs for the k-points to explain that. So it probably went astray, unless those moments are under 0.5 μB, as weak ones can come and go. The difference from it isn't a coupling of the spins."]}}